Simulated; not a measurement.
{"formula": "Zr4AgIn3", "space_group": "I4/mmm", "property": "relaxed structure and formation energy", "method": {"name": "r²SCAN", "program": "dft", "known_error": "On alloys and other crystals with few anions or none in our tests, it missed measured formation enthalpies by 0.05 eV per atom and volumes by 1.5% on average. Its competing phases and elements may have used any of our builds. Put on one zero, their energies agreed within 0.13 meV per atom in nine of ten, but about one magnetic run in fifty ended in another state."}, "notes": ["A learned potential took the relaxation's first steps, and DFT finished it. No distortion of lower symmetry was looked for, except any that an order of spins or orbitals brings, so the crystal may be unstable against one.", "The hull is built from a list of measured and predicted phases of these elements, in the same method. Most of those were relaxed by a learned potential and then loosely by DFT, which in a few left the potential's cell as it was.", "In our tests the cohesive energies of 22 transition metals missed by 0.4 eV per atom on average, and a compound carries its elements' errors in proportion.", "The states at the Fermi level are averaged over about 0.1 eV.", "A label such as In1 counts that element's sites, in the structure's order.", "The formation energy is relative to ω-Zr (lower in r²SCAN than its usual form), fcc Ag and tetragonal In.", "Our list of phases has no other structure of this formula, so none was compared."], "structure": {"cell": {"a": 4.433, "c": 17.408}, "sites": [["Zr", "8g", 0, 0.5, 0.1232], ["Ag", "2a", 0, 0, 0], ["In", "2b", 0, 0, 0.5], ["In", "4e", 0, 0, 0.2497]], "relaxed_in": "r²SCAN", "before_relaxation": {"source": "a calculated one from the Alexandria database", "space_group": "I4/mmm", "cell": {"a": 4.445, "c": 17.497}, "sites": [["Zr", "8g", 0, 0.5, 0.1235], ["Ag", "2a", 0, 0, 0], ["In", "2b", 0, 0, 0.5], ["In", "4e", 0, 0, 0.2499]]}}, "values": {"formation_energy_eV_per_atom": -0.331, "energy_above_hull_meV_per_atom": 25, "cohesive_energy_eV_per_atom": 4.43, "band_gap_eV": 0.0, "states_at_fermi_level_per_eV_per_atom": 0.84, "unenhanced_sommerfeld_coefficient_mJ_per_K2_per_mol_of_atoms": 1.98, "density_g_per_cm3": 7.94, "volume_Å3_per_atom": 21.38, "magnetic_order": "none", "dimensions_of_bonding": 3, "is_polar": false, "nearest_neighbours_Å": {"Zr–Ag": 3.08, "Zr–In": 3.08}, "neighbours": {"Zr": "2 Ag at 3.08 Å, 6 In (2 at 3.08 and 4 at 3.13 Å) and 4 Zr at 3.13 Å [cuboctahedron]", "Ag": "8 Zr at 3.08 Å and 4 In at 3.13 Å [cuboctahedron]", "In1": "8 Zr at 3.08 Å and 4 Ag at 3.13 Å [cuboctahedron]", "In2": "8 Zr at 3.13 Å and 4 In at 3.13 Å [cuboctahedron]"}, "lowest_mixture_of_other_formulas": [{"formula": "ZrIn", "space_group": "P4/mmm", "share_of_atoms": 0.75, "formation_energy_eV_per_atom": -0.434, "structure_is_from": "the Materials Project"}, {"formula": "ZrAg", "space_group": "P4/nmm", "share_of_atoms": 0.25, "formation_energy_eV_per_atom": -0.123, "structure_is_from": "the Materials Project"}], "energy_above_that_mixture_meV_per_atom": 25}, "notes_on_the_results": {"notes": ["The relaxed crystal is itself among the listed phases, one from Alexandria.", "No lower state came from starting with parallel or opposed spins. The first, coarse run had moments, which died in the relaxation."]}, "run_times": {"relaxation_and_ground_state": ["The learned potential PET-MAD, first guess at the structure, which DFT may not use (8 atoms): 17 s on 4 vCPUs (AMD EPYC).", "r²SCAN single point, 11 runs: from 6 s (8 atoms, 243 k-points, light settings) to 36 s (16 atoms, 100 k-points, spin-polarised, light settings) on 4 vCPUs (AMD EPYC), summing to 2.5 min.", "r²SCAN single point (16 atoms, 100 k-points, spin-polarised, light settings): 10 s on 16 vCPUs (AMD EPYC).", "r²SCAN relaxation, 3 runs (8 atoms, 5 steps): from 6 s to 12 s (both of those: 243 k-points, spin-polarised) on 16 vCPUs (AMD EPYC), summing to 28 s.", "r²SCAN single point with band energies (8 atoms, 243 k-points, bands at 127 k-points): 21 s on 4 vCPUs (AMD EPYC).", "Together these used 23 vCPU-minutes."]}}